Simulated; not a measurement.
{"material": "amorphous SiO₂/largely crystalline HfO₂ with an oxide layer of 75% Ti and 25% Lu", "family": "dipole layers between amorphous silica and largely crystalline hafnia", "design": {"dopant": "Ti", "codopant": "Lu", "share": 25}, "added_cations_1e14_per_cm2": {"Lu": 1.81, "Ti": 5.44}, "method": "Learned potentials made this structure. NEP89 quenched the two films, and PET-MAD relaxed them, and then, with every mass set to 25 u, melted the middle of the stack at 5000 K, held it at 3200 K for 4.5 ps, cooled it to 1400 K in 9 ps and then to 100 K, and relaxed it. r²SCAN at 500 eV (PAW, Γ point, dipole correction) then relaxed it for up to 12 steps, towards 0.12 eV/Å. Atoms tagged 0 stayed where the potentials put them, and those tagged 2 moved as one body. The undoped stacks' and crystalline oxides' values were calculated beforehand in the DFT code, with the same PAW files. A threshold shift is the vacuum step of a blank, which is the same stack with a layer of HfO₂, less this stack's.", "check_against_measurements": "This method missed its check: for six elements, differences between mean shifts were 0.32 V off, where 0.25 was allowed and predicting no change gives 0.44. That supports a large change's direction, and not its size. The other quantities are unchecked. No measured shift was compared for Lu. Measured with Ti alone, in other stacks: about +0.25 V for 1 nm of its oxide (Maeng et al., Applied Physics Letters 96, 082905, 2010).", "limits": "There is no silicon channel, gate metal or fixed charge, and the layer was put at the interface by hand. The potentials have no explicit long-range electrostatics. PET-MAD's energies favour large dipoles more than r²SCAN's do, so it probably exaggerates differences between layers. The slab's free faces can set its gap. The melt's height is fixed by an assumed volume for each oxide, which the added thickness mostly repeats.", "note": "This is one small glass. Its step scatters from glass to glass by 0.6 to 1.2 V, depending on the layer, so only the mean of many is a prediction. A state's shares are as the DFT code divides it among the atoms, and another division would give other shares.", "zero_of_the_shifts": "The blank only adds HfO₂ to HfO₂, which should shift nothing, yet its vacuum step lies 0.26 ± 0.05 V from that of the stack with no layer, for an unknown cause. So the zero of these shifts is unsure by about that much, and those from the blank were mostly more negative than the measured ones. This layer's mean shift is negative from the blank and positive from the stack with no layer, so the calculation doesn't show which way it moves a threshold.", "threshold_shift_of_all_cells_V": {"mean": -0.099, "standard_error": 0.064, "cells": 126, "mean_from_the_stack_with_no_layer": 0.167}, "r2SCAN": {"vacuum_step_hafnia_less_silica_eV": -1.19, "slab_gap_eV": 2.89, "highest_filled_state_shares": {"Si": 0.04, "O": 0.92, "Hf": 0.0, "Ti": 0.01, "Lu": 0.03}, "lowest_empty_state_shares": {"Si": 0.0, "O": 0.2, "Hf": 0.03, "Ti": 0.77, "Lu": 0.0}, "threshold_shift_V": -0.215, "largest_force_left_eV_per_angstrom": 0.09, "dopants": {"Lu": {"effective_coordination_number": 4.34, "oxygen_bond_angstrom": 2.115, "share_of_its_oxygens_on_Si": 0.44, "share_of_its_oxygens_on_Hf": 0.56}, "Ti": {"effective_coordination_number": 4.51, "oxygen_bond_angstrom": 1.88, "share_of_its_oxygens_on_Si": 0.42, "share_of_its_oxygens_on_Hf": 0.58}}, "Si_O_Si_bridges": 39, "oxygens_on_one_Si": 18, "O_O_bonds": 0}, "structure_from_the_learned_potentials": {"cell_angstrom": [10.5, 10.5, 29.0], "elements": "Si O Si O O Si Si O Si O O O O Si O Si O O O O Si O Si O O Si Si Si O O O O Si O O Si O O O Si O O O Si O Si O O O O O O O Si Si O O O O O O O Si Si Si O Si O O Si O O O Hf O O O Hf Hf O Hf O O O O O O O O O O Hf O O O Hf O O O Hf O O O O O Hf O O O Hf O Hf O Hf Hf O Hf O O O O O Hf Hf O Hf Hf O O O Hf O Hf Hf O O Hf O O O Hf O Hf Hf O O O Ti O Ti O Ti O O Lu O Ti Ti Lu O O O O Ti O O O", "tags": "00001100011011111111101000011110101011010100110101001100111000000000110012211121221212212221111111212211222122122122121112221111221221122122211111111111111111111111111", "positions_angstrom": [[4.75, 7.036, 8.792], [2.42, 5.132, 6.046], [0.911, 1.338, 6.311], [9.968, 1.146, 5.542], [9.119, 6.578, 18.105], [7.425, 5.714, 9.419], [4.015, 5.354, 6.424], [6.361, 6.863, 9.002], [9.177, 10.267, 5.975], [10.378, 8.203, 10.088], [3.293, 3.123, 13.136], [8.077, 5.046, 8.145], [10.377, 2.266, 12.047], [3.566, 0.688, 10.703], [6.777, 4.568, 10.378], [6.095, 5.09, 16.798], [1.379, 6.214, 9.163], [3.811, 6.094, 18.175], [4.336, 0.874, 9.298], [2.286, 8.641, 9.44], [1.522, 4.666, 9.59], [4.184, 5.686, 8.033], [3.082, 8.263, 10.79], [8.884, 2.545, 8.257], [4.571, 6.675, 5.636], [6.017, 2.934, 6.399], [1.333, 4.062, 6.64], [6.304, 0.328, 11.504], [2.219, 7.628, 12.0], [8.699, 4.334, 12.175], [3.616, 9.689, 11.282], [9.097, 10.41, 7.615], [2.486, 4.413, 12.509], [2.568, 8.235, 5.655], [2.091, 1.333, 10.769], [8.727, 3.839, 7.284], [6.797, 8.461, 15.159], [6.803, 1.101, 10.126], [7.56, 3.459, 6.194], [10.195, 3.843, 11.799], [10.188, 4.301, 6.647], [6.39, 9.268, 11.145], [1.618, 2.688, 5.805], [0.97, 7.788, 9.008], [0.085, 4.181, 10.24], [0.516, 1.007, 11.26], [4.386, 8.223, 7.732], [0.535, 10.274, 12.228], [6.209, 0.022, 7.651], [9.961, 0.774, 10.029], [0.701, 8.116, 7.473], [10.209, 9.089, 5.455], [2.596, 4.466, 10.838], [7.106, 4.645, 11.974], [6.171, 10.5, 6.021], [0.667, 1.459, 7.911], [8.39, 6.599, 10.366], [9.493, 3.619, 15.098], [4.242, 7.244, 10.305], [5.818, 1.536, 5.56], [7.659, 10.104, 5.445], [1.819, 3.884, 8.161], [4.148, 8.184, 6.109], [5.887, 1.155, 8.761], [1.2, 8.951, 6.169], [4.926, 4.071, 6.007], [9.696, 1.158, 8.501], [5.078, 9.391, 5.52], [0.846, 4.488, 12.761], [1.686, 5.941, 16.208], [1.77, 10.483, 6.181], [5.759, 2.565, 7.97], [5.176, 3.953, 17.5], [4.347, 2.568, 23.13], [0.347, 9.572, 21.542], [1.34, 7.864, 19.806], [1.79, 2.665, 17.954], [0.402, 9.725, 19.319], [7.013, 7.818, 22.028], [6.792, 0.598, 13.034], [4.35, 6.066, 23.129], [3.204, 0.818, 23.552], [6.783, 0.682, 19.918], [5.646, 7.816, 23.5], [6.64, 9.466, 18.025], [0.349, 6.07, 21.542], [5.597, 9.57, 21.544], [6.372, 6.419, 17.734], [0.394, 4.318, 23.497], [8.123, 2.568, 21.739], [8.125, 6.068, 21.737], [8.121, 2.501, 16.287], [0.29, 6.096, 15.431], [3.982, 9.353, 17.506], [7.62, 4.511, 16.606], [0.0, 5.811, 19.438], [8.015, 0.425, 16.321], [1.439, 9.368, 17.585], [8.453, 4.318, 23.55], [5.351, 5.978, 19.538], [5.594, 2.569, 21.543], [3.205, 7.819, 23.551], [7.239, 2.164, 18.059], [6.956, 7.568, 19.92], [0.344, 2.567, 21.539], [9.599, 2.567, 23.127], [3.203, 4.319, 23.555], [1.353, 6.035, 17.84], [5.645, 4.317, 23.5], [9.602, 9.567, 23.13], [9.592, 4.14, 19.411], [9.598, 6.067, 23.127], [0.397, 0.819, 23.499], [5.042, 2.255, 13.594], [1.762, 4.318, 22.026], [2.875, 9.569, 21.74], [6.552, 10.437, 15.008], [5.598, 6.068, 21.542], [4.788, 7.798, 13.64], [4.233, 8.012, 19.709], [1.575, 4.407, 19.867], [8.456, 0.82, 23.554], [4.349, 9.568, 23.129], [7.012, 0.818, 22.029], [2.334, 4.462, 16.136], [5.109, 9.856, 19.3], [2.945, 4.258, 18.318], [4.595, 0.324, 14.916], [2.872, 2.569, 21.741], [2.876, 6.067, 21.74], [0.24, 2.49, 19.28], [5.645, 0.82, 23.501], [1.762, 0.817, 22.025], [2.818, 7.847, 18.256], [2.736, 7.131, 15.915], [8.124, 9.568, 21.746], [1.764, 7.818, 22.026], [9.477, 0.846, 19.427], [8.455, 7.815, 23.554], [0.396, 7.819, 23.498], [7.011, 4.318, 22.026], [4.234, 4.143, 19.82], [2.79, 10.026, 15.862], [5.717, 2.691, 19.382], [6.168, 3.623, 12.766], [6.66, 6.214, 12.412], [8.552, 8.259, 12.592], [7.749, 7.788, 18.34], [8.118, 6.18, 14.505], [6.331, 6.935, 14.329], [1.47, 0.804, 19.912], [7.421, 7.726, 11.446], [4.415, 1.186, 19.077], [4.806, 1.188, 11.763], [0.959, 2.781, 15.967], [9.87, 2.293, 17.312], [3.085, 7.424, 13.872], [9.109, 5.337, 15.612], [0.139, 8.34, 12.108], [6.439, 2.16, 15.096], [2.193, 8.968, 14.298], [9.04, 9.142, 18.566], [1.877, 1.1, 15.435], [7.956, 0.376, 18.434], [3.021, 5.64, 13.398], [5.564, 5.66, 15.376], [6.729, 4.454, 19.925]]}, "structure_after_r2SCAN": {"cell_angstrom": [10.5, 10.5, 29.0], "elements": "Si O Si O O Si Si O Si O O O O Si O Si O O O O Si O Si O O Si Si Si O O O O Si O O Si O O O Si O O O Si O Si O O O O O O O Si Si O O O O O O O Si Si Si O Si O O Si O O O Hf O O O Hf Hf O Hf O O O O O O O O O O Hf O O O Hf O O O Hf O O O O O Hf O O O Hf O Hf O Hf Hf O Hf O O O O O Hf Hf O Hf Hf O O O Hf O Hf Hf O O Hf O O O Hf O Hf Hf O O O Ti O Ti O Ti O O Lu O Ti Ti Lu O O O O Ti O O O", "tags": "00001100011011111111101000011110101011010100110101001100111000000000110012211121221212212221111111212211222122122122121112221111221221122122211111111111111111111111111", "positions_angstrom": [[4.75, 7.036, 8.792], [2.42, 5.132, 6.046], [0.911, 1.338, 6.311], [9.968, 1.146, 5.542], [9.1, 6.754, 17.394], [7.45, 5.737, 9.401], [4.015, 5.354, 6.424], [6.361, 6.863, 9.002], [9.177, 10.267, 5.975], [10.474, 8.203, 10.186], [3.331, 3.221, 13.084], [8.077, 5.046, 8.145], [10.358, 2.336, 12.055], [3.54, 0.741, 10.666], [6.841, 4.59, 10.368], [6.084, 5.248, 16.405], [1.396, 6.225, 9.105], [3.781, 6.296, 17.803], [4.324, 0.886, 9.266], [2.302, 8.674, 9.328], [1.545, 4.693, 9.563], [4.184, 5.686, 8.033], [3.075, 8.328, 10.685], [8.884, 2.545, 8.257], [4.571, 6.675, 5.636], [6.017, 2.934, 6.399], [1.333, 4.062, 6.64], [6.286, 0.354, 11.474], [2.22, 7.641, 11.858], [8.769, 4.464, 12.191], [3.566, 9.741, 11.238], [9.097, 10.41, 7.615], [2.572, 4.506, 12.427], [2.568, 8.235, 5.655], [2.064, 1.388, 10.758], [8.727, 3.839, 7.284], [6.827, 8.606, 15.117], [6.808, 1.142, 10.114], [7.56, 3.459, 6.194], [10.244, 3.92, 11.802], [10.188, 4.301, 6.647], [6.346, 9.312, 11.044], [1.618, 2.688, 5.805], [0.97, 7.788, 9.008], [0.122, 4.23, 10.242], [0.492, 1.068, 11.263], [4.386, 8.223, 7.732], [0.472, 10.348, 12.242], [6.209, 0.022, 7.651], [9.941, 0.812, 10.037], [0.701, 8.116, 7.473], [10.209, 9.089, 5.455], [2.656, 4.515, 10.768], [7.168, 4.721, 11.954], [6.171, 10.5, 6.021], [0.667, 1.459, 7.911], [8.454, 6.646, 10.272], [9.637, 4.043, 15.037], [4.25, 7.293, 10.288], [5.818, 1.536, 5.56], [7.659, 10.104, 5.445], [1.819, 3.884, 8.161], [4.148, 8.184, 6.109], [5.887, 1.155, 8.761], [1.2, 8.951, 6.169], [4.926, 4.071, 6.007], [9.696, 1.158, 8.501], [5.078, 9.391, 5.52], [0.943, 4.526, 12.74], [1.707, 6.207, 15.796], [1.77, 10.483, 6.181], [5.759, 2.565, 7.97], [5.14, 4.123, 17.097], [4.373, 2.811, 22.673], [0.373, 9.814, 21.084], [1.365, 8.099, 19.379], [1.852, 2.863, 17.525], [0.416, 9.936, 18.896], [7.039, 8.061, 21.57], [6.763, 0.611, 13.004], [4.375, 6.309, 22.672], [3.23, 1.061, 23.094], [6.806, 0.89, 19.471], [5.672, 8.059, 23.042], [6.629, 9.783, 17.474], [0.375, 6.313, 21.084], [5.623, 9.813, 21.086], [6.328, 6.61, 17.309], [0.42, 4.56, 23.039], [8.149, 2.811, 21.281], [8.151, 6.311, 21.279], [8.231, 2.779, 15.924], [0.38, 6.498, 14.943], [3.977, 9.605, 17.136], [7.586, 4.685, 16.26], [0.006, 6.039, 18.972], [8.191, 0.655, 16.021], [1.433, 9.572, 17.157], [8.479, 4.561, 23.092], [5.346, 6.212, 19.109], [5.62, 2.812, 21.086], [3.231, 8.062, 23.094], [7.363, 2.426, 17.708], [7.032, 7.838, 19.395], [0.37, 2.81, 21.081], [9.624, 2.81, 22.669], [3.228, 4.562, 23.097], [1.299, 6.313, 17.401], [5.67, 4.56, 23.042], [9.627, 9.81, 22.672], [9.628, 4.38, 18.825], [9.624, 6.31, 22.669], [0.423, 1.062, 23.041], [5.056, 2.311, 13.516], [1.788, 4.561, 21.568], [2.901, 9.812, 21.282], [6.521, 10.563, 15.047], [5.623, 6.31, 21.085], [4.886, 8.055, 13.402], [4.293, 8.23, 19.282], [1.568, 4.669, 19.413], [8.481, 1.063, 23.096], [4.375, 9.811, 22.671], [7.038, 1.061, 21.571], [2.339, 4.722, 15.762], [5.132, 10.111, 18.858], [2.989, 4.449, 17.904], [4.547, 0.541, 14.735], [2.898, 2.812, 21.283], [2.902, 6.31, 21.282], [0.288, 2.691, 18.823], [5.671, 1.063, 23.043], [1.787, 1.06, 21.567], [2.851, 8.074, 17.854], [2.848, 7.352, 15.626], [8.15, 9.811, 21.288], [1.79, 8.061, 21.568], [9.508, 1.037, 19.103], [8.481, 8.058, 23.096], [0.422, 8.062, 23.04], [7.037, 4.561, 21.568], [4.263, 4.37, 19.419], [2.705, 10.22, 15.489], [5.762, 2.919, 18.951], [6.242, 3.693, 12.737], [6.746, 6.314, 12.308], [8.535, 8.395, 12.491], [7.704, 8.069, 17.766], [8.184, 6.531, 14.466], [6.393, 7.151, 14.119], [1.502, 1.014, 19.449], [7.484, 7.828, 11.288], [4.438, 1.435, 18.654], [4.792, 1.234, 11.705], [1.015, 2.999, 15.549], [9.968, 2.329, 16.936], [3.199, 7.572, 13.628], [9.204, 5.792, 15.611], [0.199, 8.384, 12.27], [6.457, 2.264, 15.002], [2.159, 9.065, 13.971], [9.049, 9.296, 18.169], [1.784, 1.247, 14.941], [8.058, 0.653, 18.017], [3.164, 5.772, 13.222], [5.547, 5.804, 14.984], [6.757, 4.698, 19.471]]}, "run_times": ["melt and quench of 2 cells with the learned potential PET-MAD, 64 runs (167 atoms): 2,076 to 5,847 s each on 4 vCPUs (AMD EPYC, Intel Xeon).", "r²SCAN relaxation, 128 runs (167 atoms): 122 to 1,165 s each on 16 vCPUs (AMD EPYC, Intel Xeon).", "HSE06 single point, 4 runs (167 atoms): 754 to 1,381 s each on 16 vCPUs (Intel Xeon)."]}